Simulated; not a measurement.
{"formula": "Y2PtAu3Ga4", "space_group": "P-4m2", "property": "Bader charges", "method": {"name": "r²SCAN, with Bader's analysis of the density", "program": "our DFT code", "known_error": "In our tests on over 100 crystals, our DFT code's and VASP's mean charges of an element differed by 0.01 e in the median, and by about 0.3 e at most, in perchlorates, where our DFT code's match a calculation with all the electrons."}, "notes": ["Sites are numbered by element in the order of the structure's list, and are given only where an element's atoms differ by 0.05 e or more.", "A Bader charge is not an oxidation state: in a salt it's usually smaller, and in an alloy it also counts how the atoms share the space.", "Our own script averages the atoms' charges, and gives any maximum of the density on a bond between two like atoms of a non-metal or metalloid to those atoms.", "Electrons between the atoms, as in an electride, count as an atom's unless the density has a maximum there.", "The values leave out spin–orbit coupling."], "structure": {"cell": {"a": 4.253, "c": 10.646}, "sites": [["Y", "2g", 0, 0.5, 0.2445], ["Pt", "1a", 0, 0, 0], ["Au", "1b", 0.5, 0.5, 0], ["Au", "2g", 0, 0.5, 0.6386], ["Ga", "1c", 0.5, 0.5, 0.5], ["Ga", "1d", 0, 0, 0.5], ["Ga", "2g", 0, 0.5, 0.8704]], "relaxed_in": "r²SCAN", "starting_structure": "a calculated one from the Alexandria database"}, "values": {"mean_charges_e": {"Y": 1.82, "Pt": -1.15, "Au": -1.31, "Ga": 0.36}, "charges_of_unlike_sites_e": {"Au1": -0.91, "Au2": -1.51}, "mean_basin_volumes_Å3": {"Y": 16.4, "Pt": 23.5, "Au": 25.4, "Ga": 15.0}}, "ground_state": {"method": "r²SCAN", "program": "our DFT code", "energy_above_hull_meV_per_atom": 33, "magnetic_order": "none"}, "run_times": {"this_property": ["Our DFT code, r²SCAN single point with Bader charges (10 atoms, 432 k-points): 44 s on 4 vCPUs (AMD EPYC)."]}}